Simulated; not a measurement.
{"formula": "MnAuO3", "space_group": "P2_1/m", "property": "relaxed structure and formation energy", "method": {"name": "r²SCAN+U (U = 1.7 eV on Mn)", "program": "our DFT code", "known_error": "On oxides and halides with a U in our tests, it missed measured formation enthalpies by 0.03 eV per atom and volumes by 1% on average. Its competing phases and elements may have used any of our builds. Put on one zero, their energies agreed within 0.13 meV per atom in nine of ten, but about one magnetic run in fifty ended in another state."}, "notes": ["A learned potential took the relaxation's first steps, and DFT finished it. No distortion of lower symmetry was looked for, except any that an order of spins or orbitals brings, so the crystal may be unstable against one.", "The values with spin–orbit coupling rest on a further run, with no atom moved and the spins started along c. All the others leave it out. In our tests on six compounds, our DFT code and VASP differed by 0.01 eV per atom on average in the coupling's effect on the formation energy.", "The hull is built from a list of measured and predicted phases of these elements, in the same method. Most of those were relaxed by a learned potential and then loosely by DFT, which in a few left the potential's cell as it was.", "The energies of the metals with a U, and of O₂, F₂ and Cl₂, each have a shift that is fitted to measured formation enthalpies.", "A label such as O1 counts that element's sites, in the structure's order.", "The formation energy is relative to Mn's fitted energy, fcc Au and O₂'s fitted energy.", "Our list of phases has no other structure of this formula, so none was compared.", "Its gap is called direct or indirect in the zone of the magnetic cell, which is twice as large as the crystal's primitive cell and folds its bands.", "In our tests on oxides, the gap in r²SCAN with a U missed measured ones by 0.5 eV on average, and was about as often too wide as too narrow.", "r²SCAN+U can choose the wrong magnetic order, or give one to a crystal that really has none."], "caution": "Some of these results are doubtful; see the notes after them.", "values": {"formation_energy_eV_per_atom": -1.107, "energy_above_hull_meV_per_atom": 72, "band_gap_eV": 1.34, "gap_is_direct": false, "least_direct_gap_eV": 1.48, "density_g_per_cm3": 7.65, "volume_Å3_per_atom": 13.02, "magnetic_order": "antiferromagnetic", "kind_of_order_is_decided_in_this_method": true, "net_moment_μB_per_formula_unit": 0.0, "formation_energy_with_spin_orbit_eV_per_atom": -1.127, "band_gap_with_spin_orbit_eV": 1.33, "dimensions_of_bonding": 3, "is_polar": false, "nearest_neighbours_Å": {"Mn–O": 1.92, "Au–O": 1.98}, "neighbours": {"Mn": "5 O (4 at 1.92 and 1 at 2.10 Å) [MnO₅ square pyramid]", "Au": "4 O (2 at 1.98 and 2 at 1.99 Å) and 2 Au at 2.97 Å [AuO₄ square]", "O1": "2 Au at 1.99 Å and 1 Mn at 2.10 Å", "O2": "2 Mn at 1.92 Å and 1 Au at 1.98 Å"}, "shortest_distances_of_other_pairs_Å": {"Mn–Mn": 3.0, "Mn–Au": 3.44}, "lowest_mixture_of_other_formulas": [{"formula": "MnO2", "space_group": "P4_2/mnm", "share_of_atoms": 0.6, "formation_energy_eV_per_atom": -1.836, "structure_is_from": "the Materials Project"}, {"formula": "Au2O3", "space_group": "Fdd2", "share_of_atoms": 0.333, "formation_energy_eV_per_atom": -0.233, "structure_is_from": "the Materials Project"}, {"formula": "Au", "share_of_atoms": 0.067}], "energy_above_that_mixture_meV_per_atom": 72}, "structure": {"cell": {"a": 4.47, "b": 5.939, "c": 4.942, "beta": 97.15}, "sites": [["Mn", "2e", 0.4692, 0.25, 0.5297], ["Au", "2a", 0, 0, 0], ["O", "2e", 0.249, 0.25, 0.8805], ["O", "4f", 0.2681, 0.5047, 0.3501]], "relaxed_in": "r²SCAN+U (U = 1.7 eV on Mn)", "before_relaxation": {"source": "a calculated one from the Alexandria database", "space_group": "P2_1/m", "cell": {"a": 4.661, "b": 6.065, "c": 4.928, "beta": 98.12}, "sites": [["Mn", "2e", 0.4641, 0.25, 0.5338], ["Au", "2a", 0, 0, 0], ["O", "2e", 0.2481, 0.25, 0.8902], ["O", "4f", 0.2624, 0.5093, 0.3604]]}}, "notes_on_the_results": {"notes": ["Through its 5 O, Mn shares edges with 2 Mn, and corners with 6 Au. Through its 4 O, Au shares corners with 6 Mn and 2 Au (Au–O–Au 97°).", "Occupations of the d shells' natural orbitals, out of 1 for each spin, with U = 1.7 eV on Mn: Mn, majority 0.99 × 3, 0.97, 0.45 and minority 0.25, 0.13, 0.09 × 2, 0.06.", "The electrons with a U may settle in several states, and this is the lowest that a search found in this cell."]}, "run_times": {"relaxation_and_ground_state": ["The learned potential PET-OMat, first guess at the structure, which DFT may not use (10 atoms): 11 s on 4 vCPUs (AMD EPYC).", "Our DFT code, r²SCAN+U single point, 15 runs (spin-polarised): from 12 s (10 atoms, 72 k-points) to 38 s (20 atoms, 48 k-points, light settings) on 4 vCPUs (AMD EPYC), summing to 5.2 min.", "Our DFT code, r²SCAN+U single point, 7 runs (spin-polarised): from 10 s (20 atoms, 45 k-points, light settings) to 16 s (20 atoms, 160 k-points) on 16 vCPUs (AMD EPYC), summing to 95 s.", "Our DFT code, r²SCAN+U search for the lowest filling of the orbitals, 2 runs (spin-polarised, light settings): 14 s (20 atoms, 18 k-points) and 24 s (10 atoms, 24 k-points) on 4 vCPUs (AMD EPYC).", "Our DFT code, r²SCAN+U relaxation, 2 runs (spin-polarised): 13 s (20 atoms, 36 k-points, 6 steps) and 18 s (10 atoms, 126 k-points, 7 steps) on 16 vCPUs (AMD EPYC).", "Our DFT code, r²SCAN+U single point with band energies, 5 runs (20 atoms, spin-polarised): from 10 s (24 k-points, bands at 15 k-points) to 38 s (160 k-points, bands at 103 k-points) on 16 vCPUs (AMD EPYC), summing to 2.0 min.", "Our DFT code, r²SCAN+U+SOC single point with band energies (20 atoms, 24 k-points, bands at 15 k-points): 91 s on 16 vCPUs (AMD EPYC).", "Together these used 1.9 vCPU-hours."]}}